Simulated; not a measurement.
{"fragment": "CHNCHO", "formula": "C2H2NO", "face": "Cu(111)", "about": "Part of a network of reactions for the thermal atomic layer deposition of Cu on itself. The slab was cut from the crystal at rev-vdW-DF2's lattice (a = 3.608 Å), and is 6.2 Å thick, with its lowest 50% of atoms held. In rev-vdW-DF2's tests of this slab with Cl, CO and an adatom, a finer k-mesh than the energies' moved an energy of adsorption by up to 0.02 eV (1.4%), a wider cell (where the site was the same) by 0.03 eV (2.2%), and more held layers by 0.04 eV (3.0%), where the percentages are of those energies' mean size.", "method": "Plane-wave PAW DFT. rev-vdW-DF2 made the structures and vibrations, from starts that learned potentials proposed, and r²SCAN+rVV10, optB88-vdW and RPBE are single points on those structures. optB88-vdW is close kin to rev-vdW-DF2, so their agreement shows little, and RPBE has no dispersion, so it binds large fragments too weakly. A star marks what is adsorbed. Each fragment is alone in its cell on a clean face, where a film that grows is crowded and rough. Energies are electronic, with no zero-point energy unless they say so. The slab is Cu64, with its lowest 32 atoms held, in a cell of 0.90 nm² by 22.5 Å, with a dipole correction. Its k-mesh is 2×2 shifted for structures and 4×4 shifted for energies, which are extrapolated from a Gaussian smearing of 0.2 eV. Each energy had a search for lower electronic states. rev-vdW-DF2's also tested for a magnet, and the other methods have spin only where it found one. Free molecules and solids were relaxed in rev-vdW-DF2 too, in cells and meshes of their own, and each method has one cutoff for them and the slab. Atoms count as bonded within 1.22 times the sum of their covalent radii plus 0.1 Å, and hollows of different stacking aren't told apart. Wavenumbers are with the slab held still, so by the reduced mass the stretch of a bond to one of its atoms is too low, by up to about half where that atom is much the lighter.", "search": "The learned potential PET-MAD relaxed 112 starts, which were made by docking it at random sites. It then tried 64 changes to the lowest. Another learned potential relaxed 144 more starts. DFT relaxed 5 of the proposed structures.", "known_errors": ["Against 9 binding energies of H, O and small molecules on Ru, Rh and Ir, derived from measurements, the mean absolute error was 0.33 eV (29% of the mean size) in rev-vdW-DF2, 0.49 (43%) in r²SCAN+rVV10, 0.33 (29%) in optB88-vdW and 0.29 (25%) in RPBE. In rev-vdW-DF2, all of them were too strong. RPBE's error is mostly that of NH₃ and two alkanes, which it binds too weakly or not at all. In rev-vdW-DF2, 7 differences between them of over 0.2 eV (0.61 on average) were 25% off, and 100% had the right sign. So rev-vdW-DF2 missed our pass mark (0.2 eV and 25%, with differences under 50% off and 85% right in sign). Trends between faces are barely tested. No measured case had a halogen, a precursor or a large ligand, or was on Mo or a compound.", "A random 75 early fragments were searched again, about three times as hard and from another seed. In rev-vdW-DF2 that found a state over 0.1 eV lower (3% of a mean formation energy) in 6 of them, by at most 0.8 eV. The larger ones among them had had about 50 to 65 starts on PET-MAD, where later ones have 112."], "first_starts_that_became_something_else_on_PET-MAD": {"[N]1[CH]2[O][CH]12*": 3, "HCN* + HCO*": 1}, "formation_energy_eV": {"reaction": "2 CH4(g) + NH3(g) + H2O(g) → CHNCHO* + 5.5 H2(g)", "rev-vdW-DF2": 4.34, "r²SCAN+rVV10": 4.52, "optB88-vdW": 4.24, "RPBE": 5.62, "range": "1.38 eV, 29% of their mean size (0.28 eV without RPBE)", "signs": "agree"}, "in_rev-vdW-DF2": {"bonded": "C to 2 Cu; N to 2 Cu; O to 1 Cu", "bonds_to_the_slab_Å": {"C1–Cu(s)": [1.93, 2.21], "N3–Cu(s)": [2.01, 2.21], "O6–Cu(s)": [2.22]}, "own_bonds_Å": {"C1–H2": 1.1, "C1–N3": 1.36, "N3–C4": 1.37, "C4–H5": 1.11, "C4–O6": 1.24}, "bader_charge_e": -0.69, "bader_charges_e": {"C1": 0.18, "H2": 0.04, "N3": -1.18, "C4": 1.3, "H5": 0.07, "O6": -1.1}, "work_function_eV": {"clean": 5.02, "with_it": 4.41}, "d_band_centre_of_the_bonded_atoms_when_clean_eV": -2.44, "largest_move_of_a_slab_atom_Å": 0.15, "wavenumbers_cm-1": "85 133 148 175 218 240 330 526 644 729 926 1078 1204 1257 1304 1545 2910 2919", "poses_and_their_eV_above_it_on_the_structures_mesh": [["C to 2 Cu; N to 2 Cu; O to 1 Cu", 0.0], ["C to 2 Cu; N to 1 Cu", 0.03], ["C to 2 Cu; N to 1 Cu", 0.06], ["C to 2 Cu; O to 1 Cu", 0.24], ["C to 2 Cu; O to 2 Cu", 0.29]], "structure_Å": "C1 0.00 0.00 1.64; H2 0.63 0.22 2.52; N3 -0.64 -1.20 1.65; C4 -0.47 -2.18 2.60; H5 -0.20 -1.86 3.62; O6 -0.59 -3.38 2.30; Cu(s) -0.45 1.05 0.09; Cu(s) 0.85 -1.24 0.02; Cu(s) -1.80 -1.34 0.01; Cu(s) -0.49 -3.59 0.10"}, "run_times": ["a search for a fragment's poses with the learned potential PET-MAD (70 atoms): 1,247 s on 16 vCPUs (Intel Xeon).", "relaxations with a learned potential, and not DFT (70 atoms): 34 s on one shared H100.", "rev-vdW-DF2 relaxation of a slab, 6 runs (64 to 70 atoms): 33 to 601 s each on 16 vCPUs (AMD EPYC, Intel Xeon).", "rev-vdW-DF2 single point on a slab, with a search for lower electronic states, 4 runs (64 to 70 atoms): 61 to 585 s each on 16 vCPUs (AMD EPYC, Intel Xeon).", "r²SCAN+rVV10 single point on a slab, with a search for lower electronic states, 2 runs (64 to 70 atoms): 156 to 241 s each on 16 vCPUs (AMD EPYC).", "optB88-vdW single point on a slab, with a search for lower electronic states, 2 runs (64 to 70 atoms): 51 to 105 s each on 16 vCPUs (AMD EPYC).", "RPBE single point on a slab, with a search for lower electronic states, 2 runs (64 to 70 atoms): 42 to 49 s each on 16 vCPUs (AMD EPYC).", "rev-vdW-DF2 force constants of an adsorbate by finite differences in the DFT code (70 atoms): 679 s on 16 vCPUs (AMD EPYC)."]}